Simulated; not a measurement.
{"formula": "BaS3O9", "space_group": "P2_1", "property": "elastic stiffness", "method": {"name": "r²SCAN, from the stresses under strains of about 1% with the atoms relaxed, at 0 K", "program": "dft", "known_error": "In our tests of r²SCAN on semiconductors and insulators without moments, the bulk modulus was typically 6% from the measured one (167 crystals), and the shear modulus 4%, mostly too high (57)."}, "notes": ["The constants are the independent ones, in Voigt's notation, with x along a and y in the plane of a and b.", "The first three moduli are a polycrystal's, as Hill's means of Reuss's and Voigt's bounds, and they give the sound speeds and the Debye temperature. The hydrostatic bulk modulus is a single crystal's, in the limit of zero pressure. The minimum conductivity is Cahill's estimate of what vibrations alone would carry in the same solid fully disordered, at high temperature, and isn't the crystal's.", "An elastically stable crystal can still have unstable vibrations.", "The remaining notes are on the crystal's structure and ground state.", "The gap in r²SCAN is typically 20 to 30% too narrow, by our tests."], "caution": "The crystal's structure or ground state is in some doubt; see the notes after the results.", "structure": {"cell": {"a": 8.088, "b": 7.867, "c": 7.592, "beta": 121.82}, "sites": [["Ba", "2a", 0.2745, 0, 0.3227], ["S", "2a", 0.1066, 0.136, 0.7299], ["S", "2a", 0.2145, 0.5145, 0.2502], ["S", "2a", 0.3748, 0.5221, 0.8743], ["O", "2a", 0.0718, 0.4971, 0.3401], ["O", "2a", 0.0903, 0.5546, 0.0325], ["O", "2a", 0.0181, 0.3013, 0.7036], ["O", "2a", 0.3081, 0.6905, 0.795], ["O", "2a", 0.166, 0.0966, 0.5864], ["O", "2a", 0.2503, 0.0945, 0.944], ["O", "2a", 0.3083, 0.3498, 0.2993], ["O", "2a", 0.3533, 0.6497, 0.3688], ["O", "2a", 0.4278, 0.4149, 0.7565]], "relaxed_in": "r²SCAN", "starting_structure": "a calculated one from the Alexandria database"}, "values": {"bulk_modulus_GPa": 27.2, "shear_modulus_GPa": 12.1, "young_modulus_GPa": 31.6, "poisson_ratio": 0.31, "elastically_stable": true, "elastic_constants_GPa": {"C11": 46.5, "C12": 16.6, "C13": 23.0, "C22": 48.2, "C23": 16.5, "C33": 39.8, "C44": 10.0, "C55": 16.5, "C66": 12.2, "C15": -3.7, "C25": 3.2, "C35": 5.7, "C46": 2.9}, "density_g_per_cm3": 3.05, "hydrostatic_bulk_modulus_GPa": 27.0, "bulk_modulus_bounds_GPa": [27.0, 27.4], "shear_modulus_bounds_GPa": [11.2, 13.0], "universal_anisotropy_index": 0.8, "bulk_over_shear_modulus": 2.25, "young_moduli_along_x_y_z_GPa": [28.8, 39.5, 24.0], "linear_compressibilities_along_x_y_z_per_TPa": [8.75, 12.8, 15.6], "longitudinal_sound_speed_km_per_s": 3.77, "transverse_sound_speed_km_per_s": 1.99, "mean_sound_speed_km_per_s": 2.22, "debye_temperature_K": 264, "minimum_lattice_thermal_conductivity_W_per_m_K": 0.68}, "ground_state": {"method": "r²SCAN", "program": "dft", "energy_above_hull_meV_per_atom": 3, "magnetic_order": "none"}, "notes_on_the_results": {"notes": ["The remaining notes are on the crystal's structure and ground state.", "The crystal's relaxation moved far from the starting structure."]}, "run_times": {"this_property": ["r²SCAN relaxation in a fixed cell for the elastic constants, 9 runs (26 atoms, 48 k-points): from 28 s (6 steps) to 91 s (10 steps) on 16 vCPUs (AMD EPYC), summing to 9.2 min."]}}